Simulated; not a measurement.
{"formula": "ZrTiS4", "space_group": "P2/m", "property": "lattice thermal conductivity", "of": {"temperature_K": 600}, "method": {"name": "the phonons' Boltzmann equation with three-phonon, four-phonon and isotope scattering, and wave-like tunnelling between branches, on forces from r²SCAN+rVV10", "program": "The DFT code, phono3py 4.13 and FourPhonon 1.3, with our own scripts for the force constants", "known_error": "In our tests near 300 K, some in PBEsol, crystals that were too anharmonic for this method or had imaginary modes came out at 0.3 to 4 times the measured value."}, "notes": ["Zr and Ti are ordered here on sites with like surroundings, over which a real sample may mix them at random. The conductivity is the ordered model's. Scattering by disorder is left out, so the disordered alloy's may be several times lower, above all where it mixes unlike masses.", "An element's sites are numbered in the order in which the structure lists them.", "Wavevectors q are in the reciprocal axes of the conventional cell."], "caution": "Some of these results are doubtful; see the notes after them.", "values": {"conductivity_W_per_m_K": null}, "structure": {"cell": {"a": 6.149, "b": 3.549, "c": 5.79, "beta": 90.11}, "sites": [["Zr", "1a", 0, 0, 0], ["Ti", "1e", 0.5, 0.5, 0], ["S", "2m", 0.3467, 0, 0.2418], ["S", "2n", 0.1799, 0.5, 0.7504]], "relaxed_in": "r²SCAN+rVV10", "starting_structure": "a calculated one from the Alexandria database"}, "ground_state": {"method": "r²SCAN+rVV10", "program": "dft", "energy_above_hull_meV_per_atom": 23, "magnetic_order": "none"}, "notes_on_the_results": {"notes": ["The conductivity isn't settled, since at 600 K the calculated widths of its phonons are on average 19.8% of their frequencies, counting none as over 100%, and we trust this perturbation theory only up to 8%. The fitted force constants give no imaginary phonon.", "Much of the heat would pass by tunnelling between modes, which this method overestimates in a crystal of weakly bound layers, chains or molecules. The solution itself came to 1.75 W/(m K), as a mean over directions. That and the figures below may be far off, and count as no values. In our tests, crystals that were too anharmonic mostly came out at 0.4 to 0.9 times their measured conductivities, but CuI at 4 times. The force constants were fitted to the forces in 244 randomly displaced supercells, with Born charges found by perturbation theory with r²SCAN.", "By direction, the solution came to 1.87 W/(m K) along a, 2.58 along b and 0.78 along c. The lowest isn't settled, since much of it is tunnelling between modes, which this method overestimates across weakly bound layers or chains.", "The heat capacity is 1.91 MJ/(m³ K). In displacements as large as classical thermal motion's, the cubic forces are 24% of the harmonic ones. The strongest bonds set that figure, which says little of a loosely held atom. Over all the modes, most of which carry little heat, the phonons' widths are on average 19.8% of their frequencies. Four-phonon collisions make 24% of the scattering of those that carry the heat.", "Half of the heat is carried by phonons below 48 cm⁻¹, and nine tenths below 154, in a spectrum that reaches 375. Half is carried by free paths of over 14 nm, in modes that hold 0.66% of the heat capacity. Half is carried by phonons that are faster than 3.5 km/s, and half by those that live longer than 4.6 ps. These medians follow whichever modes still carry the heat, so more scattering can raise them.", "By frequency, in steps of 20 cm⁻¹ from zero, the shares of the heat are 9, 29, 23, 8, 6, 8, 5, 3, 3 and 1%, with 5% above 200. By branch, counted from the lowest at each wavevector, the first 6 carry 22, 20, 30, 14, 7 and 2%, and the other 12 together 6%.", "These are the 8 modes with the largest shares of the heat on this mesh of 2,057 wavevectors, each with its number of equivalent wavevectors, its frequency, speed and lifetime, and their joint share: branch 3 at q = (1/11, 0, 0), ×2, 32 cm⁻¹, 6.4 km/s, 14 ps, 2.5%; branch 3 at q = (0, 1/17, 1/11), ×4, 38 cm⁻¹, 6.2 km/s, 8.0 ps, 2.3%; branch 3 at q = (1/11, 1/17, 0), ×4, 48 cm⁻¹, 6.2 km/s, 6.3 ps, 1.9%; branch 3 at q = (1/11, 0, −1/11), ×2, 33 cm⁻¹, 6.0 km/s, 14 ps, 1.8%; branch 2 at q = (0, 1/17, 1/11), ×4, 24 cm⁻¹, 3.8 km/s, 16 ps, 1.8%; branch 3 at q = (0, 1/17, 0), ×2, 36 cm⁻¹, 6.4 km/s, 8.7 ps, 1.7%; branch 3 at q = (0, 0, 1/11), ×2, 18 cm⁻¹, 3.3 km/s, 35 ps, 1.7%; branch 1 at q = (0, 1/17, 1/11), ×4, 20 cm⁻¹, 2.8 km/s, 28 ps, 1.7%. The modes nearest Γ also stand for the longer waves that the mesh misses, so their shares, and those of the lowest frequencies, depend on the mesh. The four-phonon rates are sampled at random, so the lifetime and share of a mode that is scattered mostly that way can be far off.", "It would be 36% higher without four-phonon scattering, the same with one isotope of each element, and the same by relaxation times, which treat every collision as resisting the flow. Tunnelling between modes gives 24% of it, or 0.41 W/(m K), which is left out of the shares of the heat above. Our own correction for the longest sound waves, which phono3py's mesh samples poorly, gives 9% of the conductivity. In grains of 100 nm, whose walls scatter every phonon, it is 1.47 W/(m K), or 84% as much. That includes 0.41 W/(m K) of tunnelling, which was calculated again with the walls' scattering added to the modes' widths. Of the heat in those grains, tunnelling aside, half is carried below 58 cm⁻¹ and nine tenths below 167, and the lowest three branches carry 65%. Tunnelling isn't calculated again for the mean values without four-phonon scattering and with one isotope of each element, but is held at 0.41 W/(m K).", "By the fitted force constants, the lowest optical mode at Γ is 47 cm⁻¹, moving the atoms mostly along b, with 76% of its kinetic energy on Ti and 21% on S (20% on S1); and the lowest mode of the waves that double the cell, at q = (0, 0, 1/2), is 30 cm⁻¹, moving the atoms mostly along b, with 49% of its kinetic energy on Ti, 27% on S (19% on S2) and 24% on Zr. Under 40 cm⁻¹ the fit can be off by tens of cm⁻¹, and can hide a weak instability. A mode can be low because its atoms are heavy, so these shares needn't show which atom is held most loosely.", "At 600 K its phonons are strongly damped. Heat then also shifts their frequencies, which is left out, and can change the value by a third or more.", "A separate calculation of its harmonic spectrum, by frozen waves, found no imaginary mode at its own wavevectors.", "The remaining notes are on the crystal's structure and ground state.", "At its size, the gap in r²SCAN+rVV10 is typically 20 to 40% too narrow, by our tests, and can be under half the real one."]}, "run_times": {"this_property": ["Drawing of randomly displaced supercells: 2 s on 4 vCPUs (AMD EPYC).", "r²SCAN+rVV10 single point, 160 runs: from 9 s (18 atoms, 15 k-points) to 20 s (30 atoms, 2×2×2 k-mesh) on 4 vCPUs (AMD EPYC), summing to 35 min.", "r²SCAN+rVV10 single point, 88 runs: from 4 s (30 atoms, 12 k-points) to 13 s (30 atoms, 3×3×3 k-mesh) on 16 vCPUs (AMD EPYC), summing to 12 min.", "r²SCAN DFPT permittivity and Born charges with their ground state (6 atoms, 288 k-points, 1,440-point k-mesh for the density and further k-points of its own for the field's response): 49 s on 16 vCPUs (AMD EPYC).", "phono3py and FourPhonon, phonon Boltzmann transport with three-phonon scattering and randomly sampled four-phonon processes, after a fit of force constants to given forces (6 atoms, 2,057 three-phonon q-points): 7.6 min on 16 vCPUs (AMD EPYC).", "Together these used 7.7 vCPU-hours."]}}